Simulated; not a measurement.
{"formula": "KLaSe2", "space_group": "R-3m", "property": "refractive index and optical absorption", "method": {"name": "r²SCAN+rVV10 by independent particles, moved to HSE06's gap, without excitons, local fields, phonons or spin–orbit coupling", "program": "dft", "known_error": "In our tests on 54 crystals with direct gaps over 1.2 eV, it missed the refractive index measured below the gap by 3% on average, while Abbe numbers were about a quarter too high, and absorption near the edge was often only half the measured."}, "notes": ["r²SCAN+rVV10 misplaces the f levels of La, so the transitions from or to them are unreliable.", "The onsets share the error of HSE06's gap. In our tests on 150 semiconductors to which it gave 1 to 4 eV, HSE06 missed the measured gap by 0.3 eV on average, and was up to about 1 eV too narrow in ionic ones.", "Coordinates of k are in the reciprocal axes of the conventional cell.", "The remaining notes are on the crystal's structure and ground state.", "The gap in r²SCAN+rVV10 is typically 20 to 30% too narrow, by our tests."], "caution": "Some of these results are doubtful; see the notes after them.", "values": {"refractive_index_at_long_wavelengths": 2.24, "electronic_permittivity": 5.01, "refractive_index_at_589_nm": 2.38, "refractive_index_at_589_nm_by_polarisation": {"across c": 2.43, "along c": 2.27}, "birefringence_at_long_wavelengths": 0.129, "birefringence_at_589_nm": 0.169, "abbe_number": 11, "onset_of_direct_absorption_at_1_per_μm_eV": 3.41, "onset_above_band_gap_eV": 0.42, "onset_of_direct_absorption_at_10_per_μm_eV": 3.51, "direct_absorption_at_589_nm_per_μm": 0, "efficiency_of_an_ideal_solar_cell_0.5_μm_thick_by_direct_absorption_percent": 1.4}, "structure": {"cell": {"a": 4.417, "c": 22.6}, "sites": [["K", "3a", 0, 0, 0], ["La", "3b", 0, 0, 0.5], ["Se", "6c", 0, 0, 0.2386]], "relaxed_in": "r²SCAN+rVV10", "starting_structure": "a calculated one, made by putting other elements into a structure from the Materials Project or the Crystallography Open Database and relaxing it with the learned potential PET-OMat"}, "ground_state": {"method": "r²SCAN+rVV10", "program": "dft", "energy_above_hull_meV_per_atom": 0, "magnetic_order": "none"}, "notes_on_the_results": {"notes": ["Every transition is moved up by 0.49 eV, which makes the least direct gap 3.41 eV, as in HSE06. The band gap in HSE06 is 2.99 eV, and without phonons nothing is absorbed between the two.", "The transition across r²SCAN+rVV10's least direct gap, at the zone-boundary point k = (0, 0.5, 1), is allowed: its Kane energy 2|p|²/m is 1.66 eV, as a mean over polarisations (2.5 across c and 0.00 along c). Another strong transition lies only 0.06 eV higher, and isn't counted.", "The polarisations' onsets lie close together: their spread, from where one reaches 1 per μm to where all do, is 0.04 eV.", "Up to 10 eV, the mean ε₂, smoothed by 0.1 eV, has peaks of 6.2 at 4.0 eV, 6.4 at 4.7 eV, 8.1 at 6.9 eV and 7.3 at 7.6 eV.", "Sunlight (AM1.5G) offers 1.9 mA/cm² above the band gap of 2.99 eV, of which a film 500 nm thick on a mirror, with no reflection at its front, absorbs 0.6 by direct transitions. With only the radiative loss of a perfect absorber with that gap, a film's efficiency would be 1.4%. With so indirect a gap a real film also absorbs with a phonon's help, as silicon does, and could be far more efficient.", "Spin–orbit coupling, which is left out, narrows the least direct gap by 0.13 eV, and may move the onsets by as much."]}, "run_times": {"this_property": ["HSE06 single point with band energies (4 atoms, 75 k-points, bands at 3 k-points): 12 s on 16 vCPUs (AMD EPYC).", "r²SCAN+rVV10 single point with independent-particle optics (4 atoms, 196 k-points, 61 bands, k·p interpolation between the k-points): 25 s on 4 vCPUs (AMD EPYC).", "r²SCAN+rVV10 single point with independent-particle optics (4 atoms, 196 k-points, 1 k-point for the optics, 22 empty bands): 13 s on 4 vCPUs (AMD EPYC).", "Together these used 5.7 vCPU-minutes."]}}